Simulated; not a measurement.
{"formula": "PbTiO3", "space_group": "P4mm", "property": "thermal expansion", "method": {"name": "the quasi-harmonic approximation to first order (Grüneisen's relation), by finite displacements in r²SCAN", "program": "The DFT code for the forces and stresses, with our own scripts for the phonons and their sums", "known_error": "In our test of r²SCAN on 31 insulators without moments, mostly simple and all bonded in three dimensions, the mean coefficient near 300 K was typically 9% from the measured one, and nine in ten were within 20%, while the seven whose axes were compared, all uniaxial, were typically 1 × 10⁻⁶/K off along an axis and 4 at worst, which a crystal that expands more may exceed."}, "notes": ["The phonons are frozen waves at 8 special wavevectors, in supercells of up to 30 atoms, with the crystal pulled and pushed by up to 0.8%.", "The modes and the stiffness are kept as at 0 K, so above 300 K a real crystal's coefficient usually rises further than these do.", "The full quasi-harmonic approximation, which lets the crystal soften as it swells, tends to overshoot in insulators. Here it takes each frequency as a straight line in the strain, which raised its value by 1 to 8% in our test on seven cubic crystals.", "Left out are defects, melting and other changes of phase, and any anharmonicity beyond the modes' shift with strain.", "A mean coefficient is over the directions, and at one temperature unless a range is named. The bulk moduli are Reuss's bound. Those at 0 and 300 K are the static lattice's at those temperatures' volumes, so they have only the softening that comes from swelling. The modes are grouped by frequency, and their Grüneisen parameters are weighted by heat capacity. Those, the thermal pressures and any compliances are at the volume of 0 K with zero-point motion, and the mean coefficient is the thermal pressure over three times the modulus there.", "The vibrations are calculated without spin–orbit coupling, which can shift them with such heavy atoms.", "The remaining notes are on the crystal's structure and ground state.", "The gap in r²SCAN is typically 20 to 30% too narrow, by our tests."], "caution": "Some of these results are doubtful; see the notes after them.", "values": {"mean_linear_expansion_at_300_K_1e-6_per_K": 6.4, "expansion_by_axis_at_300_K_1e-6_per_K": {"a": 8.9, "b": 8.9, "c": 1.4}, "thermal_pressure_by_axis_at_300_K_MPa_per_K": {"a": 2.9, "b": 2.9, "c": 1.2}, "compliances_at_0_K_per_TPa": null, "mean_linear_expansion_by_temperature_1e-6_per_K": {"100 K": 4.0, "200 K": 6.0, "300 K": 6.4, "400 K": 6.5, "500 K": 6.6, "700 K": 6.6, "1000 K": 6.6, "1300 K": 6.6}, "mean_linear_expansion_from_300_to_1000_K_1e-6_per_K": 6.5, "fully_quasi_harmonic_expansion_at_300_K_1e-6_per_K": 6.7, "mean_gruneisen_parameter_at_300_K": 0.29, "mean_frequency_by_third_of_the_modes_cm-1": {"lowest": 104, "middle": 277, "highest": 547}, "gruneisen_parameter_by_third_of_the_modes": {"lowest": 0.4, "middle": 0.3, "highest": 0.0}, "part_of_mean_expansion_by_third_of_the_modes_1e-6_per_K": {"lowest": 3.9, "middle": 2.4, "highest": 0.1}, "thermal_pressure_at_300_K_MPa_per_K": 0.74, "zero_point_swelling_percent_of_volume": 0.2, "volume_at_300_K_Å3_per_atom": 13.32, "density_at_300_K_g_per_cm3": 7.55, "static_bulk_modulus_GPa": 41, "bulk_modulus_at_0_K_GPa": null, "bulk_modulus_at_300_K_GPa": null, "heat_capacity_at_constant_pressure_at_300_K_J_per_K_mol_atoms": 20.2, "specific_heat_at_300_K_J_per_g_K": 0.333}, "measured": ["The measured heat capacity is 21.2 J/(K·mol of atoms), at 298 K, by scanning calorimetry (Kobertz et al., Calphad, 2014).", "The measured linear thermal expansion is −6.63 × 10⁻⁶/K, as a mean, from 298 to 763 K (quoted by Ren et al., Nature Communications, 2018). Expansion usually quickens as a crystal warms, so a value that takes in higher temperatures tends to lie above the one at 300 K.", "Measured: bulk modulus 82.4 GPa (tetragonal perovskite, Birch-Murnaghan fit, K0' assumed 4.0, X-ray diffraction compression).", "Measured: bulk modulus 88 GPa (tetragonal perovskite, single crystal, Brillouin light scattering).", "Measured: bulk modulus 85.7 GPa (tetragonal perovskite, X-ray diffraction).", "Measured: density 7.9 g/cm³ (single crystal).", "Measured: heat capacity 104.4 J/(mol K) (macedonite, 298.15 K).", "Measured: heat capacity 104.4 J/(mol K) (298 K).", "Measured: linear thermal expansion coefficient -6.63 10⁻⁶/K (298 to 763 K, mean coefficient of the unit-cell volume).", "Measured: linear thermal expansion coefficient -54.2 10⁻⁶/K (tetragonal perovskite, along c).", "Measured: linear thermal expansion coefficient -6 10⁻⁶/K (perovskite, ceramic).", "Measured: volume 12.67 Å³/atom (158 K, diffraction).", "Measured: volume 12.66 Å³/atom (90 K, diffraction).", "Measured: volume 12.63 Å³/atom (diffraction)."], "structure": {"cell": {"a": 3.842, "c": 4.486}, "sites": [["Pb", "1a", 0, 0, 0], ["Ti", "1b", 0.5, 0.5, 0.4515], ["O", "1b", 0.5, 0.5, 0.8396], ["O", "2c", 0.5, 0, 0.3486]], "relaxed_in": "r²SCAN", "starting_structure": "a measured one from the Crystallography Open Database"}, "ground_state": {"method": "r²SCAN", "program": "dft", "energy_above_hull_meV_per_atom": 0, "magnetic_order": "none"}, "notes_on_the_results": {"notes": ["As a check, a set that samples the zone more coarsely (6 special wavevectors, in supercells of up to 20 atoms) gives a mean coefficient of 6.8 × 10⁻⁶/K and a mean Grüneisen parameter of 0.31. Along an axis the two sets' coefficients differ by up to 1.7 × 10⁻⁶/K. Both sets were chosen by the learned potentials PET-OMAD and PET-MAD, which give 5.4 and 6.8 × 10⁻⁶/K for the mean coefficient, on structures that the potentials relaxed and DFT didn't.", "In the coarser set of wavevectors, the Grüneisen parameters of the groups of modes differ by up to 0.10, and their mean frequencies by up to 1%.", "Modes with a negative Grüneisen parameter, which stiffen as the crystal swells, take 3.2 × 10⁻⁶/K from the mean coefficient, which is 33% of what the rest adds. In the coarser set that share is 37%. They lie at 262 cm⁻¹ on average, with 48% of their kinetic energy on O.", "The bulk modulus changes far more steeply with the volume than a crystal's usually does. So only the static one is counted as a result, and the coefficients, which are divided by that at 0 K, are less sure.", "In DFT the crystal passes our test of stability at the wavevectors that give these numbers, near the volume that zero-point motion gives it. It is stable throughout the zone in the learned potentials PET-OMAD, PET-MAD and PET-OMat, on structures that the potentials relaxed and DFT didn't.", "A separate calculation of its harmonic spectrum, by frozen waves, found no imaginary mode at its own wavevectors.", "The remaining notes are on the crystal's structure and ground state.", "Its cell's c ends 8% longer than in the measured structure from which it began, which is beyond the usual error."]}, "run_times": {"this_property": ["The learned potential PET-OMAD, relaxation, and quasi-harmonic phonons in supercells (5-atom unit cell): 47 s on 4 vCPUs (AMD EPYC).", "The learned potential PET-MAD, relaxation, and quasi-harmonic phonons in supercells (5-atom unit cell): 69 s on 4 vCPUs (Intel Xeon).", "The learned potential PET-OMat, relaxation, and quasi-harmonic phonons in supercells (5-atom unit cell): 52 s on 4 vCPUs (Intel Xeon).", "r²SCAN single point, 36 runs: from 3 s (5 atoms, 320 k-points) to 31 s (10 atoms, 160 k-points) on 4 vCPUs (AMD EPYC), summing to 9.6 min.", "r²SCAN single point, 332 runs: from 11 s (20 atoms, 80 k-points) to 67 s (30 atoms, 60 k-points) on 16 vCPUs, summing to 2.3 h.", "Together these used 37 vCPU-hours."]}}